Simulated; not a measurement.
{"material": "amorphous Zr₄₂Ta₃₀Ca₂₀Mg₈", "family": "amorphous metals", "design": {"base": "Zr", "second": "Ta", "second_percent": 30, "third": "Ca", "third_percent": 20, "fourth": "Mg", "fourth_percent": 8}, "nominal_atomic_percent": {"Ca": 20.0, "Mg": 8.0, "Ta": 30.0, "Zr": 42.0}, "method": "One cell of this glass, which learned potentials quenched from the melt and DFT then relaxed. One cell's values scatter about the glass's. So fast a quench leaves more disorder than a real glass has, and the composition may really crystallise or unmix. VASP then calculated the cells in r²SCAN at one k-point, without spin. A cell counts as relaxed if no force is over 0.15 eV/Å. For the moduli, our DFT code relaxed the atoms of this cell further, to a tolerance of 0.01 eV/Å, in r²SCAN at one k-point, at VASP's volume and with spin treated as in VASP. Atoms moved by up to 0.64 Å, so the moduli are of a slightly different structure from the other values'. Our DFT code then relaxed the atoms again under each of six strains, at ±1%. A cell gives no moduli if an atom then moves by over 0.15 Å. One k-point is coarse for a metal, so a finer mesh could move the moduli either way. The moduli are Voigt's averages, an upper bound. Neighbours are counted within the mean of their solid-angle shells, and their means are over the atoms. The mean bond length averages each kind of bond's median. The formation energy is from the elements' crystals and molecules, whose runs had their own cutoff and k-meshes, with no correction.", "check_against_measurements": {"summary": "Against measurements on amorphous metals, this method's mean error, and its root-mean-square error in a change, were: density 3% high and 9% (31 cases); Young's modulus 9% low and 17% (58 cases, and 2 with no value). Over amorphous materials of all sorts, they were 1% high and 2% for 50 bond lengths, and 1% high and 13% for 53 coordination numbers. No formation energy or thermal conductivity was compared. Magnetisations were compared almost only for alloys rich in Fe, Co and Ni. The spins start parallel, so a dilute alloy can keep a moment here and really be no ferromagnet, as Co₄₅Y₅₅ did, with 0.12 T. Moduli for which DFT relaxed the atoms under strain, as here, weren't compared with measurements. In those that were, a learned potential proposed how the atoms shift, which relaxes them less fully, and so gives stiffer values. So this record's method is probably further below measured moduli, on average, than that comparison shows.", "properties": {"density": {"bar": "missed, with an error in a change of 9%, against a bar of 5.5% and 80% for predicting no change", "least_change_taken_as_resolved": "10%"}, "Young's modulus": {"bar": "unchecked", "least_change_taken_as_resolved": "22%"}}}, "caution": "Some of these results are doubtful; see the notes after them.", "atoms_in_the_cell": {"Ca": 20, "Mg": 8, "Ta": 30, "Zr": 42}, "density_g_per_cm3": 6.841, "youngs_modulus_gpa": 48.99, "mean_coordination": 12.14, "mean_bond_length_angstrom": 3.246, "formation_energy_ev_per_atom": 0.263, "bulk_modulus_gpa": 55.43, "shear_modulus_gpa": 18.108, "failures": [], "structure_from_the_learned_potential": {"cubic_cell_side_angstrom": 13.641, "positions_angstrom": {"Ca": [[3.389, 11.261, 11.764], [10.536, 11.723, 8.086], [13.436, 9.489, 7.892], [6.243, 8.203, 7.395], [1.202, 8.172, 11.615], [8.47, 9.72, 9.879], [13.311, 11.565, 11.063], [2.847, 8.037, 6.1], [4.794, 11.015, 4.553], [9.374, 9.478, 13.466], [9.821, 8.816, 5.722], [6.219, 9.018, 1.371], [5.699, 8.803, 11.681], [2.494, 9.769, 1.853], [2.567, 12.019, 8.253], [13.286, 6.044, 6.424], [10.125, 6.669, 8.537], [8.223, 11.327, 3.823], [9.938, 12.88, 11.515], [13.235, 8.512, 3.678]], "Mg": [[8.428, 12.513, 0.974], [10.704, 5.622, 4.976], [3.443, 8.42, 9.279], [5.47, 11.039, 9.075], [11.517, 8.676, 11.098], [6.842, 7.835, 4.203], [4.967, 12.463, 1.012], [7.332, 11.201, 6.784]], "Ta": [[6.211, 5.993, 13.013], [0.117, 3.049, 10.833], [4.284, 0.907, 12.348], [2.139, 4.288, 1.372], [9.692, 1.337, 8.772], [11.025, 10.493, 2.378], [13.41, 0.33, 4.378], [12.902, 0.869, 12.468], [8.81, 3.906, 9.709], [1.744, 0.487, 11.016], [6.116, 0.669, 3.187], [11.785, 12.459, 0.503], [1.787, 2.212, 13.165], [0.69, 6.674, 0.882], [6.683, 1.184, 0.077], [4.064, 5.969, 11.082], [13.509, 11.747, 2.549], [7.607, 13.089, 8.947], [7.079, 2.035, 8.089], [13.588, 13.142, 6.987], [8.016, 6.231, 1.239], [4.033, 1.764, 1.368], [6.704, 2.692, 5.246], [4.35, 5.61, 8.405], [7.685, 1.375, 10.939], [8.132, 0.381, 5.998], [2.174, 1.009, 5.788], [8.704, 1.776, 3.51], [1.603, 5.052, 12.289], [4.346, 3.885, 13.187]], "Zr": [[6.784, 3.344, 1.897], [9.869, 7.656, 2.725], [3.427, 6.831, 0.168], [2.254, 4.303, 6.271], [8.006, 5.075, 4.037], [1.577, 1.78, 8.42], [10.061, 4.452, 1.629], [1.453, 11.582, 5.135], [4.399, 2.866, 7.381], [3.11, 3.169, 10.453], [11.621, 6.888, 0.275], [5.095, 5.596, 2.222], [10.011, 1.477, 0.635], [8.036, 3.724, 12.771], [13.218, 2.518, 6.325], [1.444, 12.901, 0.154], [12.098, 11.349, 5.079], [13.211, 1.216, 1.601], [5.863, 3.576, 10.506], [12.993, 5.243, 2.88], [6.971, 6.276, 10.076], [10.769, 2.774, 11.442], [2.727, 13.521, 3.157], [5.253, 0.21, 6.219], [12.965, 9.718, 0.41], [12.543, 0.739, 9.403], [1.407, 5.399, 9.255], [4.87, 0.557, 9.595], [12.436, 5.647, 11.104], [11.408, 2.713, 3.734], [9.429, 3.183, 6.394], [6.544, 12.486, 11.839], [10.729, 13.273, 3.103], [10.978, 0.547, 6.125], [2.336, 6.075, 3.473], [9.369, 6.173, 12.002], [11.714, 3.704, 8.685], [5.007, 5.423, 5.429], [1.17, 2.84, 3.664], [12.838, 3.887, 0.079], [4.06, 2.82, 4.057], [7.157, 5.009, 7.334]]}}, "structure_relaxed_by_dft": {"cubic_cell_side_angstrom": 13.553, "positions_angstrom": {"Ca": [[3.287, 11.074, 11.822], [10.455, 11.773, 8.014], [13.176, 9.493, 7.939], [6.089, 8.192, 7.461], [1.141, 8.05, 11.435], [8.488, 9.664, 9.665], [13.249, 11.409, 11.056], [2.512, 7.823, 6.288], [4.56, 10.615, 4.867], [9.176, 9.273, 13.217], [9.529, 8.683, 5.766], [6.118, 8.952, 1.387], [5.723, 8.775, 11.51], [2.448, 9.879, 1.825], [2.509, 11.829, 8.2], [12.989, 6.035, 6.595], [10.101, 6.63, 8.468], [7.862, 11.187, 3.707], [9.858, 12.711, 11.44], [12.983, 8.416, 3.671]], "Mg": [[8.197, 12.216, 0.8], [10.652, 5.684, 4.635], [3.391, 8.351, 9.281], [5.394, 11.035, 8.973], [11.437, 8.554, 11.033], [6.645, 7.856, 4.296], [5.044, 12.332, 1.073], [7.328, 11.162, 6.703]], "Ta": [[6.242, 5.91, 12.884], [0.218, 2.971, 10.833], [4.2, 0.826, 12.317], [2.286, 4.42, 1.503], [9.629, 1.436, 8.734], [10.729, 10.438, 2.305], [13.308, 0.297, 4.278], [12.907, 0.705, 12.401], [8.929, 3.898, 9.663], [1.768, 0.425, 11.063], [6.419, 0.702, 3.225], [11.453, 12.427, 0.605], [1.814, 2.246, 13.252], [0.681, 6.667, 0.828], [6.533, 1.223, 13.439], [4.11, 5.921, 11.066], [13.17, 11.618, 2.556], [7.485, 13.109, 8.799], [6.954, 2.117, 8.015], [13.503, 13.076, 6.939], [8.117, 6.194, 1.106], [4.092, 1.653, 1.429], [6.635, 2.715, 5.278], [4.497, 5.546, 8.513], [7.633, 1.326, 10.849], [8.193, 0.503, 5.987], [2.249, 0.912, 5.644], [8.829, 2.056, 3.648], [1.692, 4.951, 12.217], [4.405, 3.834, 13.19]], "Zr": [[6.905, 3.326, 1.79], [9.57, 7.806, 2.697], [3.401, 6.854, 0.119], [2.09, 4.427, 5.29], [7.851, 5.128, 4.006], [1.693, 1.699, 8.371], [10.085, 4.303, 1.643], [1.205, 11.408, 5.103], [4.176, 3.006, 7.203], [3.159, 3.069, 10.496], [11.491, 6.893, 0.41], [5.189, 5.645, 2.111], [9.502, 1.36, 0.729], [8.102, 3.681, 12.615], [13.526, 2.618, 6.121], [1.446, 13.007, 0.455], [11.732, 11.295, 5.042], [12.573, 1.316, 1.517], [5.863, 3.537, 10.454], [13.3, 5.144, 3.043], [7.148, 6.167, 10.102], [10.83, 2.639, 11.552], [2.955, 13.199, 3.278], [5.272, 0.223, 6.247], [12.766, 9.697, 0.414], [12.593, 0.668, 9.41], [1.533, 5.065, 9.008], [4.797, 0.577, 9.475], [12.459, 5.515, 10.951], [11.53, 2.781, 3.916], [9.382, 3.372, 6.446], [6.451, 12.34, 11.612], [10.394, 13.238, 3.268], [11.042, 0.787, 6.235], [2.557, 6.672, 3.181], [9.641, 5.927, 11.921], [11.771, 3.514, 8.636], [4.845, 5.521, 5.43], [1.364, 2.322, 3.055], [12.882, 3.996, 0.15], [4.25, 2.849, 3.873], [7.061, 5.06, 7.236]]}}, "notes_on_the_results": {"known_limit": "A later test found that the cells of amorphous Zr₄₂Ta₃₀Ca₂₀Mg₈ have partly unmixed. On average, Ca is 45% of the atoms in a cell's richer half and 2% in the other, where a random mix would give about 27% and 13%. The means over the cells may therefore depend on their size, and needn't be a uniform film's."}, "run_times": ["tight r²SCAN relaxation in our DFT code, 6 runs (100 atoms): 61 to 219 s each on 16 vCPUs (AMD EPYC, Intel Xeon).", "r²SCAN relaxations in our DFT code at a strain of each sign, 29 runs (100 atoms): 79 to 402 s each on 16 vCPUs (AMD EPYC, Intel Xeon)."]}